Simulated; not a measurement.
{"formula": "AgPd5Se8", "space_group": "F-43m", "property": "optical response and colour of a metal", "method": {"name": "r²SCAN", "program": "dft", "known_error": "In our tests on 21 metals, its reflectance near 633 nm missed the measured one by 4 percentage points in the median, but by 19 to 28 in copper, TiN and AuAl₂, and in an earlier test by 38 in VN."}, "notes": ["The spectrum is that of independent particles, without local fields or spin–orbit coupling. The free electrons' damping isn't calculated, but taken as 0.1 eV. The transitions between bands are smeared by 0.1 eV, and their lifetimes, which would smooth peaks and dips, are left out.", "A reflectance is a flat surface's at normal incidence, and the colour is that of its mirror reflection in daylight. They and ε are means over polarisations. The film is free-standing and has that mean ε, and the sunlight is AM1.5G. The sphere is far smaller than the wavelength, and a value for a range is a mean over photon energy. The dip is the lowest clear local minimum from 390 to 750 nm, and its place is only rough.", "The lowest plasmon is taken as the first energy at which ε₁ rises through zero with an ε₂ under 2, or under 5 if that zero is sharp. The strongest peak of energy loss can lie far higher. Over 8 eV ε₁ often grazes zero, so the plasmon can be many eV wide, and another zero could have counted. Its energy hasn't been tested against measurement."], "structure": {"cell": {"a": 10.647}, "sites": [["Ag", "4a", 0, 0, 0], ["Pd", "4c", 0.25, 0.25, 0.25], ["Pd", "16e", 0.6242, 0.6242, 0.6242], ["Se", "16e", 0.386, 0.386, 0.386], ["Se", "16e", 0.861, 0.861, 0.861]], "relaxed_in": "r²SCAN", "starting_structure": "a calculated one from the Alexandria database"}, "values": {"unscreened_plasma_energy_of_free_electrons_eV": 2.48, "lowest_plasmon_eV": 18.31, "interband_onset_eV": null, "reflectance_percent": {"450 nm": 55, "550 nm": 54, "633 nm": 52, "650 nm": 52}, "permittivity_at_633_nm": {"ε1": 0.1, "ε2": 18}, "dip_in_reflectance": {"wavelength_nm": 500, "reflectance_percent": 48}, "interband_ε2": {"0.5 eV": 23, "0.75 eV": 26, "1 eV": 36, "1.25 eV": 27, "1.5 eV": 27, "2 eV": 18, "3 eV": 10, "5 eV": 3.9}, "colour_CIELAB": {"L*": 78, "a*": 1, "b*": -1, "C*": 2}, "sunlight_absorbed_by_an_opaque_piece_percent": 45, "daylight_through_a_10_nm_film_percent": 27, "absorption_of_a_small_sphere_in_water_um2_per_um3": {"400 to 700 nm": 19, "700 to 1350 nm": 5.0}, "mean_interband_ε2_from_800_to_2500_nm": 28}, "ground_state": {"method": "r²SCAN", "program": "dft", "energy_above_hull_meV_per_atom": 39, "magnetic_order": "none"}, "notes_on_the_results": {"notes": ["The mean ε₁ first rises through zero at 0.49 eV, but with an ε₂ of 29 that is too damped to count as a plasmon. The lowest zero that is sharp, or has little loss, is the plasmon at 18.31 eV.", "Up to 8 eV, the mean ε₂ of the transitions between bands has local peaks of 38 at 1.0 eV and 4.8 at 6.7 eV. It is already over 1 at 0.3 eV, the lowest energy that is looked at, so no onset is given. A clear window, in which it stays under 1 just above the plasmon, is looked for only where the plasmon lies under 5 eV.", "Between 0.5 and 5 eV, a small sphere of it in water absorbs with its most prominent peak at 4.36 eV, where its cross-section for each volume is 76 μm² per μm³ and ε is −0.72 + 4.3i. The sphere's plasmon needs ε₁ near −3.5 and a small ε₂."]}, "run_times": {"this_property": ["r²SCAN single point with independent-particle optics (14 atoms, 6×6×6 k-mesh, 231 bands, k·p interpolation between the k-points): 2.2 min on 4 vCPUs (Intel Xeon)."]}}